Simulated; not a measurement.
{"formula": "Sr3ScP3", "space_group": "P2_1/c", "property": "point defect", "of": {"defect": "Sc on Sr's site", "site": ["Sr", "4e", 0.3125, 0.7356, 0.79]}, "method": {"name": "HSE06 supercell at one k-point, with the atoms held where r²SCAN+rVV10 left them after a search in PBEsol, and corrected for its size", "program": "VASP 6.6.1, with our DFT code for the band gap and the permittivities, and pydefect 0.10.1 for the correction"}, "notes": ["VASP then ran HSE06 on four of the defect's structures and on the perfect cell, with the atoms held. Those are the states that were stable in r²SCAN or might become so, with any other spin that lay lowest in PBEsol but that neither of the two could hold, and the hybrid hasn't tested any other charge. The valence-band top is the perfect cell's highest level, moved by r²SCAN's step from its k-point to the true top, and the gap of 2.3 eV is HSE06's by our DFT code.", "Only the nearest neighbours are listed, so longer bonds may be left out.", "The remaining notes are on the crystal's structure and ground state.", "The gap in r²SCAN+rVV10 is typically 20 to 30% too narrow, by our tests."], "caution": "Some of these results are doubtful; see the notes after them.", "values": {"host_band_gap_eV": 2.35, "stable_charges": [1, 0], "further_charges_may_be_stable": true, "transition_levels": [{"charges": "+1/0", "above_valence_band_eV": 1.93, "below_conduction_band_eV": 0.42}]}, "structure": {"cell": {"a": 8.717, "b": 7.664, "c": 12.157, "beta": 96.72}, "sites": [["Sr", "4e", 0.0901, 0.1666, 0.1269], ["Sr", "4e", 0.3125, 0.7356, 0.79], ["Sr", "4e", 0.4008, 0.2336, 0.9201], ["Sc", "4e", 0.1716, 0.5882, 0.0486], ["P", "4e", 0.0842, 0.0584, 0.3644], ["P", "4e", 0.2584, 0.6068, 0.5131], ["P", "4e", 0.3805, 0.0766, 0.6636]], "relaxed_in": "r²SCAN+rVV10", "starting_structure": "a calculated one from the Alexandria database"}, "ground_state": {"method": "r²SCAN+rVV10", "program": "our DFT code", "energy_above_hull_meV_per_atom": 33, "magnetic_order": "none"}, "notes_on_the_results": {"notes": ["Charges from +1 to −1 were calculated, in a supercell of 56 atoms whose images lie 11.6 Å apart. There, at one mean-value k-point, away from Γ, VASP relaxed twelve defect structures with PBEsol, and then, with r²SCAN+rVV10, the best at each charge that the defect held. A relaxation stops, often at its first step in the second functional, once it is predicted to gain under 4 meV more in the first or 8 meV in the second, and that gain is counted. One that runs out of steps may have up to 50 meV left. The size correction (after Kumagai and Oba) uses a static permittivity of 13.9 to 14.9 by axis. Of three sites it is on the one that is lowest at a charge of +1, by 0.43 and 0.64 eV in PBEsol. Its other charges were started only there, and on another site its levels may differ.", "As the Fermi level rises through the gap, the defect's charge goes from +1 to 0. (+1/0) lies 1.93 eV above the valence-band top and 0.42 eV below the conduction-band bottom. No negative state was found to be stable in the gap (but no starting structure put a second electron into the first one's distortion).", "Counting from the valence-band top, the study from r²SCAN+rVV10's energies, in the same gap, has (+1/0) at 1.84 eV. That study's energy at a charge of 0 isn't plain r²SCAN's, whose self-interaction tends to spread a carrier. The trapped electron's energy is taken from its orbital, as calculated in the same structure without that carrier.", "At a charge of +1, it has 4 P at 2.58 to 2.85 Å and 1 Sc at 3.48 Å, where Sr had 5 P at 2.93 to 3.49 Å and 1 Sc at 3.33 Å (of which 1 P is now 3.79 Å away), and lies 0.4 Å off the site. At a charge of 0, with one unpaired electron and 76% of the atoms' spin on three Sc, it has 4 P at 2.61 to 2.77 Å and 1 Sc at 3.53 Å, where Sr had 5 P at 2.93 to 3.49 Å and 1 Sc at 3.33 Å (of which 1 P is now 3.96 Å away), and lies 0.4 Å off the site.", "With self-interaction taken out, the study in r²SCAN traps an electron 0.51 eV from the conduction-band bottom, at a charge of 0. Methods can differ by half an eV or more on such a carrier, even on one structure.", "Where Sc has a partly filled d or f shell, its levels are less sure, since its structures and spins come from semilocal functionals, and a hybrid too can misplace such a shell. At a charge of −1 the extra electrons spread widely from each of the search's usual starting structures that settled in PBEsol, whose conduction band lies too low. So four distorted starting structures were relaxed again at a k-point where that band lies 0.10 eV higher. None gave a settled structure with those electrons localised in the gap. A DX centre isn't ruled out.", "The remaining notes are on the crystal's structure and ground state.", "The crystal lies 33 meV per atom above another structure of this formula, one built by analogy with a form of Sr₃InP₃, in space group Pnma."], "on_the_method": {"known_error": "This sort of defect wasn't checked systematically, but donors' levels deeper than 0.1 eV were 0.3 eV from measured ones on average, and anion vacancies' 0.5 eV."}}, "run_times": {"this_property": ["Our DFT code, r²SCAN single point (28 atoms, 18 k-points): 25 s on 4 vCPUs (Intel Xeon).", "Our DFT code, r²SCAN single point (28 atoms, 48 k-points): 15 s on 16 vCPUs (AMD EPYC).", "Our DFT code, r²SCAN single point with band energies, 4 runs (28 atoms): from 14 s (18 k-points, bands at 24 k-points) to 28 s (18 k-points, bands at 58 k-points) on 16 vCPUs, summing to 77 s.", "Our DFT code, HSE06 single point with band energies (28 atoms, 12 k-points, bands at 3 k-points): 4.4 min on 32 vCPUs (Intel Xeon).", "Our DFT code, r²SCAN DFPT Γ-point phonons, permittivity and Born charges with their ground state (28 atoms, 18 k-points, further k-points of its own for the field's response): 5.0 min on 16 vCPUs (Intel Xeon).", "pydefect, finite-size charge corrections, 20 runs: 2 to 4 s each on 4 vCPUs, summing to 52 s.", "Its runs, timed or not, include those on the perfect crystal, and the semilocal search for the defect's structures."]}}